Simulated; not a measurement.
{"formula": "BaAgPS4", "space_group": "I-4", "property": "large polarons", "method": {"name": "r²SCAN+rVV10, by Fröhlich's model and Feynman's solution of it, from the band masses, the Born charges and the vibrations at Γ, with the response to a field in r²SCAN", "program": "dft", "known_error": "In our tests on six simple semiconductors and halides, the electrons' coupling lay within 20% of the value that follows from measurements in five (listed by Devreese, arXiv:cond-mat/0004497) and was half of it in CuCl (whose measured phonon we took from memory), and holes, edges of d or f bands and compounds of Pb, Bi or Po weren't tested."}, "notes": ["Masses are in electron masses, at the polar phonons' energy from each band edge, and α is the Fröhlich coupling. The model leaves out short-range forces, which can trap a carrier whatever its α.", "Here k is in the reciprocal vectors of the cell that is given.", "The remaining notes are on the crystal's structure and ground state.", "r²SCAN+rVV10 puts Cu's and Ag's filled d levels too high, so such a compound's gap is typically 0.6 to 1.1 eV too narrow, and can close."], "caution": "Some of these results are doubtful; see the notes after them.", "structure": {"cell": {"a": 7.211, "c": 7.56}, "sites": [["Ag", "2a", 0, 0, 0], ["Ba", "2b", 0, 0, 0.5], ["P", "2c", 0, 0.5, 0.25], ["S", "8g", 0.1394, 0.295, 0.1162]], "relaxed_in": "r²SCAN+rVV10", "starting_structure": "a calculated one from the Alexandria database"}, "values": {"electron_frohlich_coupling": null, "electron_polaron_binding_meV": null, "electron_polaron_mass_m_e": null, "hole_frohlich_coupling": null, "hole_polaron_binding_meV": null, "hole_polaron_mass_m_e": null, "mean_longitudinal_polar_phonon_meV": null}, "ground_state": {"method": "r²SCAN+rVV10", "program": "dft", "energy_above_hull_meV_per_atom": 140, "magnetic_order": "none"}, "notes_on_the_results": {"notes": ["A vibration at Γ is imaginary, at 44i cm⁻¹, so the crystal would distort. That vibration's kinetic energy is 87% S.", "ε∞ is 4.60. What follows is for the undistorted crystal, and leaves out any vibration that stays imaginary with the long wave's own field. By the others, 1/ε∞ − 1/ε₀, as a mean over directions, is 0.127. The longitudinal polar modes that screen most lie between 7 and 69 meV. One mean stands for them only roughly. Of all this, only ε∞ counts as a value.", "Electrons, at a point near k = (0.07, 0.87, 0): the conductivity mass is 3.6, and α uses ⟨√m⟩² = 3.8. Summed over the polar modes, α is 7.46, and with a mean phonon of 17 meV the length √(ħ/2mω) is 7.8 Å. The polaron is bound by 147 meV, and its mass is 190. With the band's anisotropy, the coupling is taken to add to the polaron's mass as α = 8.77 would in a round band. The polaron's binding and mass are unsure, since so strongly coupled a carrier may well trap itself and hop, which a large polaron's model doesn't describe. None of these numbers for the electrons counts as a value, since the crystal would distort.", "Holes, at a point near k = (0.8, 0.19, 0.01): the conductivity mass is 1.9, and α uses ⟨√m⟩² = 2.1. Summed over the polar modes, α is 6.01, and with a mean phonon of 16 meV the length √(ħ/2mω) is 10.7 Å. The polaron is bound by 108 meV, and its mass is 16. By direction and band, the masses run from about 1.1 to 4.1 or more, so one mass stands for them only roughly. The polaron's binding and mass are unsure, since so strongly coupled a carrier may well trap itself and hop, which a large polaron's model doesn't describe. None of these numbers for the holes counts as a value, since the crystal would distort."]}, "run_times": {"this_property": ["r²SCAN+rVV10 finite-difference Γ-point phonons with their ground state (7 atoms, 72 k-points): 46 s on 16 vCPUs (Intel Xeon).", "r²SCAN DFPT permittivity and Born charges with their ground state (7 atoms, 72 k-points, further k-points of its own for the field's response): 15 s on 16 vCPUs (Intel Xeon).", "r²SCAN+rVV10 single point with band energies, 2 runs (7 atoms, 4×4×4 k-mesh): 15 s (bands at 393 k-points) and 16 s (bands at 197 k-points) on 16 vCPUs.", "r²SCAN+rVV10 single point with band energies, 2 runs (7 atoms, 4×4×4 k-mesh, bands at 1 k-point): 9 s each on 4 vCPUs (Intel Xeon).", "Together these used 26 vCPU-minutes."]}}